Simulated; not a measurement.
{"formula": "Cr4CoIr3", "space_group": "I4/mmm", "property": "magnetic moments under pressure", "method": {"name": "r²SCAN, from cells of slightly less and more volume with the shape and atoms relaxed, at 0 K", "program": "dft", "known_error": "In our tests of r²SCAN on three strongly magnetic metals, the net moment's fall with pressure was within 12% of the measured one in two of them, but three times too small in YFe₂, and in 29 crystals whose d ln m/d ln V was 1 or more, another meta-GGA found no magnetic order in half, and typically differed by a factor of two in the rest."}, "notes": ["The values leave out spin–orbit coupling.", "The remaining notes are on the crystal's structure and ground state.", "r²SCAN puts the magnetic metals Cr, Fe and Co too low in energy beside many of their compounds, so one that has been made can seem unstable, most of all where that element is among its competing phases.", "r²SCAN can give a metal moments that are too large, or that the real one lacks, and can choose the wrong order.", "r²SCAN's large moments on Cr made several metals' volumes over 5% too large in our tests."], "caution": "Some of these results are doubtful; see the notes after them.", "values": {"log_moment_slope_with_log_volume": null, "hydrostatic_bulk_modulus_GPa": null}, "structure": {"cell": {"a": 3.772, "c": 14.788}, "sites": [["Cr", "8g", 0, 0.5, 0.1225], ["Co", "2a", 0, 0, 0], ["Ir", "2b", 0, 0, 0.5], ["Ir", "4e", 0, 0, 0.2494]], "relaxed_in": "r²SCAN", "starting_structure": "a calculated one from the Alexandria database"}, "ground_state": {"method": "r²SCAN", "program": "dft", "energy_above_hull_meV_per_atom": 72, "magnetic_order": "antiferromagnetic"}, "notes_on_the_results": {"notes": ["Under pressure the cell's shape doesn't follow smoothly, so the numbers that follow may be far off, and don't count as results. With 2% less and more volume (steps of 0.02 in ln V), and the shape and atoms relaxed, in the same magnetic order, the pressure changes by +4.21 and −1.97 GPa, which is a bulk modulus of 155 GPa. Each 1% of volume changes a by 0.20% and c by 0.59%. The integral of the spin density's size, which is 1.60 μB per atom, changes by −4.10% when squeezed and by +7.69% when stretched. Those make no single slope, as where the spin state changes. The squeezed side alone gives a d ln m/d ln V of 2.05 and the stretched side 3.84, and neither counts as a result.", "Its elastic constants didn't settle whether the structure is mechanically stable, and these results are for it with its symmetry kept.", "The remaining notes are on the crystal's structure and ground state.", "In its magnetic order, a distortion shifts atoms by up to 0.01 Å, which is averaged out in the structure that is given."]}, "run_times": {"this_property": ["r²SCAN relaxation in a fixed cell, 8 runs (16 atoms, 462 k-points, spin-polarised): from 41 s (3 steps) to 2.1 min (4 steps) on 16 vCPUs, summing to 13 min."]}}